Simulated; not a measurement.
{"title": "A matched pair for the selective deposition of HfO₂: HfCl₄, with BuCCH as the inhibitor, on Ru(0001) and on HfO₂", "precursor": "HfCl₄ [hafnium tetrachloride]", "inhibitor": "BuCCH [1-hexyne]", "co-reactant": "H₂O [water]", "series": ["Selective deposition: HfCl₄ [hafnium tetrachloride], after each inhibitor, on two surfaces. The first is bare Ru(0001), and the second is amorphous HfO₂ with 6.7 OH per nm²"], "method": "Plane-wave PAW DFT, on periodic slabs. Learned potentials quenched any glass and proposed the poses and paths, and r²SCAN+rVV10 refined the lowest, so it gives the structures, bond lengths and charges. The other functionals' energies are single points on those structures, with hybrids only where the slab has a gap. A lower pose or path may exist, and only a few sorts of first reaction were searched. On a layer those were up to three sorts at what is left of the surface, and one attack on the inhibitor.", "known_errors": "Such calculations failed our test of whether they predict a measured selectivity. A kinetic rule, which we fixed beforehand, turned their energies into a call of growth on one surface, on the other, or with no selectivity. It was right for 22 of 50 published cases (44%), where always saying “no selectivity” is right for 25. Of the 25 selective cases it got 6 and had 3 backwards, and it called 9 of the other 25 selective. Where all the functionals agreed it was right for 19 of 38. On 24 further cases it got 11, as does that same guess. This tests the slabs, the energies and that rule together, and says nothing of any one energy's accuracy. The simpler comparisons of rates that are given here weren't tested themselves, and neither they nor the methods' agreement should be read as a forecast of whether or where a film grows. Each surface is one small, ideal patch, which is taken to stay as it is. A rate is that of the most reactive site that was found, however scarce, so a face with few such sites can seem as reactive as one with many. Steps, grain boundaries, dirt, later reactions, the precursor's decomposition in the gas and the growth of nuclei are left out, so a ratio of first steps' rates isn't a film's selectivity. This method's transition states missed our check against measurements: r²SCAN+rVV10 put 18 of 19, mostly of small molecules on silicon and metals, lower against the gas than experiments do, and was off by 0.38 eV on average (76% of their mean size, or 3.7 decades in a rate at 250 °C), and rev-vdW-DF2 by 0.30 eV (59%). A second check judged r²SCAN+rVV10's mean errors by pass marks that we fixed beforehand. Its measurements are mostly of small molecules, and its desorptions mostly of weakly bound ones, near 200 K. The 55 free-energy barriers to desorption from metals were 22% off, mostly too high, which passes, but is no better than guessing one value for all (rev-vdW-DF2 was 30% off, mostly too low, and misses). Without Au and Ag r²SCAN+rVV10's error is 32%, which would miss. The 31 on bare oxides and graphite were 18% off, which passes (rev-vdW-DF2 was 29% off, and misses). The 20 prefactors of desorption were 1.5 decades off, mostly too high, which only just passes, but is no better than guessing one value for all. The 16 free-energy barriers to a first reaction on metals were 26% off, mostly too low, which misses (rev-vdW-DF2 was 26% off, mostly too low, and misses). The 14 free-energy barriers to a layer's decomposition on metals were 51% off, mostly too high, which misses, and is no better than guessing one value for all (rev-vdW-DF2 was 50% off, and misses). The worst was four times too high, in a perfect layer that left its fragments no free site, and 3 more layers gave no value. The 10 chances that a precursor reacts at a collision were 4.2 decades off, too high in 8, which misses, and is no better than guessing one value for all (rev-vdW-DF2 was 4.0 decades off, too high in 8, and misses). About half of those references are our estimates from the dose that saturates a face, whereas the calculation is for its best site. The 12 chances that H₂ or CH₄ reacts at a collision with a metal were 1.6 decades off, too high in 12, which passes (rev-vdW-DF2 was 1.0 decades off, too high in 10, and passes). The 43 full layers' densities were 27% off, which misses. On metals the outcome was right for 42 of 43 molecules that react on heating, and 18 of 27 that leave whole, which misses. Another 5 of its slowest cases hadn't ended. No rate was checked for a precursor of Mo, Ru or Hf, on a native oxide, or for any precursor on a layer.", "definitions": "Energies are electronic ones, in eV, with no zero-point term. A binding energy, a top and a reaction energy count from the surface and the molecule apart, and are negative where they lie lower. A reaction's top is its highest saddle, or what stands in for one, and its products may lie higher still. Its barrier is that top above the whole molecule's bound state, as it's given. No barrier was searched between that state and the gas or a path's start, so the desorption barrier is taken as the binding's size. A reaction's values are those of the site where its path was followed, and its product may lie lower at another. A table of the fastest reaction's rates takes each method's own fastest at each temperature. But on a layer each reaction's way in from the gas was followed too, and gives the top where it's the harder step. A layer's loss counts from the intact layer, with any co-reactant apart. It's that of one of the better-held molecules, so a weaker one may go sooner, and the last ones later. A method that has no value for it is given r²SCAN+rVV10's in the fates. Those and the uptakes are a freshly dosed layer's, before any co-reactant. A star marks what is bound to the surface, and ·H a molecule or ligand that has taken up a hydrogen.", "rates": {"about": "Rates are by transition-state theory, from each named method's energies on r²SCAN+rVV10's structures, with a value for each temperature. The spread is the range of the methods' logarithms. rev-vdW-DF2 and optB88-vdW are close kin, so their agreement shows little. Gases are ideal, with their translation, rigid rotation, symmetry number and spin. Calculated vibrations are r²SCAN+rVV10's harmonic ones, of the whole molecule and of the surface's light atoms that it engages. A small imaginary one counts as real, and any under 50 cm⁻¹ is raised to that. Vibrations from the clean face are r²SCAN+rVV10's harmonic ones for the same sort of state without the inhibitor, so they leave out any entropy that crowding takes. Estimated vibrations come from a rule of ours, which turns a gas's rigid motions into soft vibrations and is fitted to calculated ones, so their prefactors are only typical ones. On 919 calculated states, most of them outside that fit, it misses the free energy's thermal part by 12% on average (about 13-fold in a rate at 280 °C), and by far more with bulky ligands, so it's shifted to match a like calculated state where there is one. Every site is taken to cover 0.2 nm², to match the calculated one, to ignore its neighbours and to trap each molecule that strikes it while it's empty. Desorption follows from that by detailed balance. “At once” marks a constant over kT/h, about 10¹³ s⁻¹, where this theory fails and no spread is given. A reaction's rate is how fast an unreacted site is converted for good, if that were its only reaction. A product can fall back until its by-product leaves, or until a further step uses it up, which is assumed to take a second. Only the time that a site spends unreacted is counted, so a rate can exceed that step's. A layer's group that leaves as a molecule counts as lost only once it's in the gas. An H atom that splits off an arriving molecule on a metal is assumed not to return. The rate includes the wait for a molecule, so it can't exceed the collisions, and methods that all reach that limit may still differ on the barrier. Tunnelling, other conformers and a weakly bound molecule's free gliding are left out, so the spread isn't the whole error. These are single steps on an ideal face, and not rates of growth.", "celsius": [150, 250, 350], "pressures_Pa": {"precursor": 10, "inhibitor": 100, "co-reactant": 100}}, "surfaces": {"Ru(0001)": {"is": "bare Ru(0001)", "work_function_eV": {"r²SCAN+rVV10": 5.15}}, "HfO₂": {"is": "amorphous HfO₂ with 6.7 OH per nm²", "note": "This is one patch of 1.2 nm² of one glass, whose sites differ from each other and from other patches'.", "slab's_band_edges_from_the_vacuum_eV": {"r²SCAN+rVV10": {"highest_filled": -5.69, "lowest_empty": -1.4}, "HSE06-D3(BJ)": {"highest_filled": -6.39, "lowest_empty": -1.07}}}}, "precursor_on_the_clean_surfaces": {"Ru(0001)": {"cell": "1.01 nm², 64 atoms before the gas, 3×3 k-points and 510 eV", "whole_molecule": {"shortest_distances_Å": {"its Hf to the face's Ru": 2.54, "its Cl to the face's Ru": 2.45}, "its_most_stretched_bond": "Hf–Cl, by 10%", "bader_charge_of_the_bound_molecule_e": -0.32, "binding_energy_eV": {"r²SCAN+rVV10": -2.91, "rev-vdW-DF2": -2.4, "optB88-vdW": -2.38, "spread": "0.53 eV (18%)"}, "vibrations": "calculated", "desorption": {"log10_prefactor_per_second_at_250_C": 17.1, "log10_rate_constant_per_second": {"r²SCAN+rVV10": [-16.3, -9.9, -5.6], "rev-vdW-DF2": [-10.2, -5.0, -1.4], "optB88-vdW": [-9.9, -4.7, -1.2], "spread": [6.4, 5.2, 4.4]}}}, "fastest_reaction_by_r²SCAN+rVV10_at_250_C": {"equation": "HfCl₄ → HfCl₃* + Cl*", "doubts": ["Some of these results are doubtful; see the notes after them."], "sort": "scission of its Hf–Cl bond", "lengths_at_its_top_Å": {"Hf–Cl, parting": 4.21}, "bader_charge_of_the_gas's_atoms_at_its_end_e": -0.28, "reaction_energy_eV": {"r²SCAN+rVV10": -2.92, "rev-vdW-DF2": -2.41, "optB88-vdW": -2.32, "spread": "0.60 eV (21%)"}, "vibrations": "calculated", "log10_prefactor_per_second_at_250_C": 12.7, "notes_on_the_results": {"doubts": ["By r²SCAN+rVV10 at 250 °C its product mostly falls back, so its rate rests on the assumed further step, and would be higher if that is quicker, as when its parts move apart on the metal or one of them desorbs.", "Its saddle is very loose, or another motion's."]}}}, "HfO₂": {"cell": "1.19 nm², 105 atoms before the gas, 1×1 k-points and 540 eV", "whole_molecule": {"shortest_distances_Å": {"its Hf to the face's O": 2.13, "its Cl to the face's Hf": 2.75, "its Cl to the face's H": 2.24}, "its_most_stretched_bond": "Hf–Cl, by 9%", "bader_charge_of_the_bound_molecule_e": -0.12, "binding_energy_eV": {"r²SCAN+rVV10": -2.85, "rev-vdW-DF2": -2.36, "optB88-vdW": -2.59, "HSE06-D3(BJ)": -3.03, "ωB97M-V": -3.01, "spread": "0.67 eV (24%)"}, "vibrations": "calculated", "desorption": {"log10_prefactor_per_second_at_250_C": 17.6, "log10_rate_constant_per_second": {"r²SCAN+rVV10": [-15.0, -8.7, -4.5], "rev-vdW-DF2": [-9.2, -4.1, -0.6], "optB88-vdW": [-11.9, -6.3, -2.5], "HSE06-D3(BJ)": [-17.2, -10.5, -6.0], "ωB97M-V": [-16.9, -10.3, -5.9], "spread": [8.0, 6.4, 5.4]}}}, "fastest_reaction_by_r²SCAN+rVV10_at_250_C": {"equation": "O–H* + HfCl₄ → O–HfCl₃* + HCl", "sort": "exchange of its Cl with the face's O–H", "lengths_at_its_top_Å": {"O–H, parting": 1.39, "H–Cl, forming": 1.43, "Hf–O, forming": 1.88}, "reaction_energy_with_the_by_product_in_the_gas_eV": {"r²SCAN+rVV10": -1.53, "rev-vdW-DF2": -1.23, "optB88-vdW": -1.38, "HSE06-D3(BJ)": -1.68, "ωB97M-V": -1.65, "spread": "0.45 eV (29%)"}, "desorption_barrier_of_the_by_product_eV": {"r²SCAN+rVV10": 0.39, "rev-vdW-DF2": 0.37, "optB88-vdW": 0.41, "HSE06-D3(BJ)": 0.42, "ωB97M-V": 0.34, "spread": "0.08 eV (21%)"}, "vibrations": "calculated", "log10_prefactor_per_second_at_250_C": 12.5}, "other_reactions": [{"equation": "HfCl₄ → HfCl₃* + Cl*", "r²SCAN+rVV10": {"reaction_energy_eV": -2.65}, "notes_on_the_results": {"doubts": ["At 250 °C its product mostly falls back."]}}]}}, "inhibitor_on_the_clean_surfaces": {"Ru(0001)": {"cell": "1.01 nm², 64 atoms before the gas, 3×3 k-points and 510 eV", "whole_molecule": {"shortest_distances_Å": {"its C to the face's Ru": 2.13}, "its_most_stretched_bond": "C–C, by 19%", "bader_charge_of_the_bound_molecule_e": -0.67, "binding_energy_eV": {"r²SCAN+rVV10": -3.71, "rev-vdW-DF2": -3.35, "optB88-vdW": -3.19, "spread": "0.52 eV (14%)"}, "vibrations": "calculated", "desorption": {"log10_prefactor_per_second_at_250_C": 19.0, "log10_rate_constant_per_second": {"r²SCAN+rVV10": [-25.0, -16.6, -10.9], "rev-vdW-DF2": [-20.8, -13.1, -8.0], "optB88-vdW": [-18.8, -11.6, -6.7], "spread": [6.2, 5.0, 4.2]}}}, "fastest_reaction_by_r²SCAN+rVV10_at_250_C": {"equation": "BuCCH → C₆H₉* + H*, by C–H scission", "doubts": ["Some of these results are doubtful; see the notes after them."], "sort": "scission of its C–H bond", "lengths_at_its_top_Å": {"C–H, parting": 1.57}, "bader_charge_of_the_gas's_atoms_at_its_end_e": -1.05, "reaction_energy_eV": {"r²SCAN+rVV10": -3.86, "rev-vdW-DF2": -3.42, "optB88-vdW": -3.21, "spread": "0.65 eV (17%)"}, "vibrations": "calculated", "log10_prefactor_per_second_at_250_C": 13.3, "notes_on_the_results": {"doubts": ["By r²SCAN+rVV10 at 250 °C its H could return within a second, so its rate holds only if that H is carried off."]}}}}, "inhibitor_layers": {"Ru(0001)": {"form": "a layer of C₆H₉ from BuCCH, held by C–Ru bonds (BuCCH → C₆H₉* + ½ H₂)", "molecules_in_the_cell": 10, "molecules_per_nm2": 6.3, "height_Å": 7.8, "bonds_to_the_face": {"C–Ru": {"for_each_molecule": 5.0, "mean_Å": 2.12}}, "share_of_the_face_hidden_from_above": 1.0, "widest_opening_from_above_Å": 0.1, "widest_opening_with_one_missing_Å": 1.7, "energy_of_adding_the_first_eV": {"r²SCAN+rVV10": -3.19, "rev-vdW-DF2": -2.88, "optB88-vdW": -2.74, "spread": "0.45 eV (14%)"}}, "HfO₂": {"form": "a layer of C₆H₉ from BuCCH, held by C–Hf bonds, in place of some of the face's OH (BuCCH + OH* → C₆H₉* + H₂O)", "molecules_in_the_cell": 6, "molecules_per_nm2": 5.0, "height_Å": 5.5, "bonds_to_the_face": {"C–Hf": {"for_each_molecule": 2.2, "mean_Å": 2.44}}, "share_of_the_face_hidden_from_above": 0.97, "widest_opening_from_above_Å": 1.2, "widest_opening_with_one_missing_Å": 2.6, "face's_protons_left_in_the_cell": {"O–H": 2}, "energy_of_adding_the_first_eV": {"r²SCAN+rVV10": 0.37, "rev-vdW-DF2": 0.45, "optB88-vdW": 0.31, "HSE06-D3(BJ)": 0.15, "ωB97M-V": 0.27, "spread": "0.30 eV (81%)"}, "loss_by_heat": {"equation": "C₆H₉* + H* → BuCCH", "doubts": ["Some of these results are doubtful; see the notes after them."], "reaction_energy_with_the_by_product_in_the_gas_eV": {"r²SCAN+rVV10": 0.56, "rev-vdW-DF2": 0.34, "optB88-vdW": 0.59, "HSE06-D3(BJ)": 0.62, "ωB97M-V": 0.65, "spread": "0.31 eV (55%)"}, "vibrations": "calculated", "log10_rate_per_molecule_per_second": {"r²SCAN+rVV10": [6.2, 7.6, 8.6], "rev-vdW-DF2": [7.6, 8.8, 9.5], "optB88-vdW": [7.6, 8.7, 9.5], "HSE06-D3(BJ)": [5.3, 6.9, 8.0], "ωB97M-V": [3.6, 5.5, 6.8], "spread": [4.0, 3.3, 2.7]}, "notes_on_the_results": {"doubts": ["The step C₆H₉* + H* → BuCCH uses up a cell's 2 remaining acidic H, so by itself it can take at most 2 of its 6 molecules, and only thins the layer.", "The layer is crowded, in that its weakest molecule gains 0.5 eV less than a lone one in r²SCAN+rVV10. Any one molecule's loss can relieve that, so a fast loss may only thin the layer."]}}, "loss_by_H₂O": {"equation": "C₆H₉* + H₂O → BuCCH + OH*", "doubts": ["Some of these results are doubtful; see the notes after them."], "reaction_energy_with_the_by_product_in_the_gas_eV": {"r²SCAN+rVV10": -0.73, "rev-vdW-DF2": -0.74, "optB88-vdW": -0.51, "HSE06-D3(BJ)": -0.55, "ωB97M-V": -0.5, "spread": "0.24 eV (33%)"}, "vibrations": "calculated", "log10_rate_per_molecule_per_second": {"r²SCAN+rVV10": [5.2, 4.7, 4.3], "rev-vdW-DF2": [4.8, 4.3, 3.9], "optB88-vdW": [4.5, 4.0, 3.7], "HSE06-D3(BJ)": [2.6, 2.5, 2.4], "ωB97M-V": [1.5, 1.7, 1.8], "spread": [3.7, 3.0, 2.5]}, "notes_on_the_results": {"doubts": ["The layer is crowded, in that its weakest molecule gains 0.5 eV less than a lone one in r²SCAN+rVV10. Any one molecule's loss can relieve that, so a fast loss may only thin the layer."]}}, "notes_on_the_results": {"doubts": ["At 200 °C, with the inhibitor at 100 Pa and what it gives off at 0.1 Pa, this layer's free energy is about 3.7 eV a cell above that of the clean face, by r²SCAN+rVV10 and a lone molecule's thermal terms. So it would fill only with more of the inhibitor, or less of that gas."]}}}, "precursor_on_a_full_layer": {"Ru(0001)": {"cell": "1.57 nm², with 250 atoms in the slab and its layer, 2×2 k-points and a cutoff of 510 eV", "not_searched": ["No attack on the inhibitor was searched, since none of the usual sorts suits it and this precursor."], "whole_molecule": {"shortest_distances_Å": {"its Hf to an inhibitor's H": 2.75}, "bader_charge_of_the_bound_molecule_e": 0.0, "binding_energy_eV": {"r²SCAN+rVV10": -0.34, "rev-vdW-DF2": -0.29, "optB88-vdW": -0.46, "spread": "0.17 eV (50%)"}, "vibrations": "estimated", "desorption": {"log10_rate_constant_per_second": {"r²SCAN+rVV10": ["at once", "at once", "at once"], "rev-vdW-DF2": ["at once", "at once", "at once"], "optB88-vdW": [12.4, "at once", "at once"]}}}}}, "precursor_on_a_layer_with_one_molecule_missing": {"Ru(0001)": {"cell": "1.57 nm², with 235 atoms in the slab and its layer, 2×2 k-points and a cutoff of 510 eV", "not_searched": ["No attack on the inhibitor was searched, since none of the usual sorts suits it and this precursor."], "whole_molecule": {"shortest_distances_Å": {"its Hf to an inhibitor's H": 2.8}, "height_of_its_Hf_above_the_undisturbed_layer's_highest_heavy_atom_Å": 2.8, "bader_charge_of_the_bound_molecule_e": 0.0, "binding_energy_eV": {"r²SCAN+rVV10": -0.37, "rev-vdW-DF2": -0.32, "optB88-vdW": -0.49, "spread": "0.17 eV (46%)"}, "vibrations": "estimated", "desorption": {"log10_rate_constant_per_second": {"r²SCAN+rVV10": ["at once", "at once", "at once"], "rev-vdW-DF2": ["at once", "at once", "at once"], "optB88-vdW": [11.9, 12.8, "at once"]}}}}, "HfO₂": {"note": "These take the layer as given, though r²SCAN+rVV10 doesn't show it to stay at 150 or 250 or 350 °C.", "cell": "1.19 nm², with 170 atoms in the slab and its layer, 1×1 k-points and a cutoff of 540 eV", "doubts": ["Some of these results are doubtful; see the notes after them."], "not_searched": ["No attack on the inhibitor was searched, since none of the usual sorts suits it and this precursor."], "whole_molecule": {"shortest_distances_Å": {"its Cl to an inhibitor's H": 2.76}, "height_of_its_Hf_above_the_undisturbed_layer's_highest_heavy_atom_Å": -0.2, "bader_charge_of_the_bound_molecule_e": 0.0, "binding_energy_eV": {"r²SCAN+rVV10": -0.6, "rev-vdW-DF2": -0.51, "optB88-vdW": -0.78, "HSE06-D3(BJ)": -0.69, "ωB97M-V": -0.69, "spread": "0.27 eV (45%)"}, "vibrations": "estimated", "desorption": {"log10_prefactor_per_second_at_250_C": 16.5, "log10_rate_constant_per_second": {"r²SCAN+rVV10": [10.7, 11.8, 12.6], "rev-vdW-DF2": [11.7, 12.6, "at once"], "optB88-vdW": [8.5, 10.0, 11.1], "HSE06-D3(BJ)": [9.5, 10.9, 11.8], "ωB97M-V": [9.6, 10.9, 11.8], "spread": [3.2, 2.6, null]}}}, "notes_on_the_results": {"doubts": ["The whole precursor also has a lower state between the inhibitors. In r²SCAN+rVV10 it lies at -1.59 eV from the gas, and a held structure on that way in at -0.24. The rates don't wait in it, and so may be too high where it's cool."]}}}, "comparison": {"about": "These are calculated steps on ideal slabs, and no forecast of whether or where a film grows, even where the methods agree. A rule that we built on such steps called 22 of 50 published cases of selective deposition rightly (44%), where always saying “no selectivity” gets 25. What follows comes from the same states as the rates above. The precursor's uptake is how often an empty site gains it for at least a second. Where the bound molecule stays that long, every collision is assumed to count, less any that a calculated saddle before that state turns back. Otherwise it's the collisions times the chance of its likeliest reaction that leaves its central atom there. It has a range where a product can fall back or carry that atom off, or where the whole molecule, if it ignored its neighbours, would fill most sites but leaves within a second, as the further step that uses that state up takes a second or no time. Where r²SCAN+rVV10 has a by-product leave within that second, its calculated exit is the further step, and gives no range. By our own criterion the inhibitor stays where a lone molecule takes the layer's form within 100 s at 100 Pa, and then can't return to the gas within a second. A form that loses an H to a metal, or an acidic one to a bare metallic nitride's N or a metal's adsorbed O (whose hop to the metal is assumed), stays instead unless it's over 0.2 eV uphill in free energy, with that H adsorbed or gone as H₂ at 0.1 Pa, and always where we lack the H's energy. The layer is then taken to be complete, unless heat removes one of its molecules, or takes one over the top of a scission on a metal (other than a β hydrogen's), within a second, which may only thin it, and the precursor then has no rate. Nor has it where a form that wouldn't last crosses such a top, or loses one of two fragments other than H, sooner than it returns to the gas. Otherwise, where no form stays the surface is taken to be clean, though a few molecules may still break there, and where only another form does, whose layer wasn't calculated, the precursor has no rate. A layer is full by our own cut-off on what a further molecule gains, and a missing molecule's site is as it was before the inhibitor came. Further bonds, cross-links and reactions of a molecule's leftover ligands are left out, and only a few sorts of loss were searched. A form that has given off a by-product is assumed not to return, though on a hydroxylated oxide it might, by taking a neighbouring OH's proton.", "the_inhibitor's_fate": {"Ru(0001)": {"note": "These leave out its decomposition, which has no calculated rate.", "r²SCAN+rVV10": ["stays unless it decomposes", "stays unless it decomposes", "stays unless it decomposes"], "rev-vdW-DF2": ["stays unless it decomposes", "stays unless it decomposes", "stays unless it decomposes"], "optB88-vdW": ["stays unless it decomposes", "stays unless it decomposes", "stays unless it decomposes"]}, "HfO₂": {"r²SCAN+rVV10": ["has no known fate (its layer's energies and a lone molecule's disagree)", "is thinned by heat", "is thinned by heat"], "rev-vdW-DF2": ["reacts too slowly to stay", "has no known fate (its layer's energies and a lone molecule's disagree)", "is thinned by heat"], "optB88-vdW": ["has no known fate (its layer's energies and a lone molecule's disagree)", "is thinned by heat", "is thinned by heat"], "HSE06-D3(BJ)": ["is thinned by heat", "is thinned by heat", "is thinned by heat"], "ωB97M-V": ["has no known fate (its layer's energies and a lone molecule's disagree)", "is thinned by heat", "is thinned by heat"]}}, "log10_of_the_precursor's_uptake_on_Ru(0001)_over_that_on_HfO₂": {"without the inhibitor": {"r²SCAN+rVV10": [0.0, 0.0, 0.0], "rev-vdW-DF2": [0.0, 0.0, 0.0], "optB88-vdW": [0.0, 0.0, 0.0], "spread": [0.0, 0.0, 0.0]}}, "at_250_C": {"the inhibitor": "By r²SCAN+rVV10, on Ru(0001) the inhibitor stays unless it decomposes, and on HfO₂ it is thinned by heat. On Ru(0001) no rate is given for the layer's loss by heat or H₂O. On HfO₂ heat removes a better-held molecule of the layer in about 10^-8 s (C₆H₉* + H* → BuCCH, +0.6 eV), but that uses up the acidic H, and so only thins it. What that leaves can differ from the calculated gap. On HfO₂ H₂O removes a better-held molecule of the layer in about 10^-5 s (C₆H₉* + H₂O → BuCCH + OH*, -0.7 eV), which may only thin it, as it's crowded. What that leaves can differ from the calculated gap. By rev-vdW-DF2, on HfO₂ it has no known fate (its layer's energies and a lone molecule's disagree).", "without the inhibitor": "By r²SCAN+rVV10, on Ru(0001) the precursor binds by 2.9 eV and stays, and is assumed to be taken up at every collision, which is an upper limit, as any barrier on its way in is left out. On HfO₂ the precursor binds by 2.8 eV and stays, and is assumed to be taken up at every collision, which is an upper limit, as any barrier on its way in is left out. Its calculated uptake is within tenfold on the two by all 3 methods. It's over 1 s⁻¹ on both by all 3 methods."}}}